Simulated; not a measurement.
{"formula": "La2RuN3", "space_group": "Immm", "property": "a calculation that gave no result", "of": {"calculation": "magnetocrystalline anisotropy", "settings": {"functional": "r2SCAN", "self-consistent": false}}, "method": {"name": "magnetocrystalline anisotropy, for the crystal as relaxed in r²SCAN", "program": "dft"}, "notes": ["The remaining notes are on the crystal's structure and ground state.", "r²SCAN can give a metal moments that are too large, or that the real one lacks, and can choose the wrong order."], "caution": "The crystal's structure or ground state is in some doubt; see the notes after the results.", "structure": {"cell": {"a": 3.694, "b": 3.88, "c": 13.013}, "sites": [["La", "4i", 0, 0, 0.3519], ["Ru", "2a", 0, 0, 0], ["N", "2d", 0.5, 0, 0.5], ["N", "4i", 0, 0, 0.1606]], "relaxed_in": "r²SCAN", "starting_structure": "a calculated one, made by putting other elements into a structure from the Materials Project or the Crystallography Open Database and relaxing it with the learned potential PET-OMat"}, "ground_state": {"method": "r²SCAN", "program": "dft", "energy_above_hull_meV_per_atom": 0, "magnetic_order": "antiferromagnetic"}, "notes_on_the_results": {"notes": ["The anisotropy is not settled, since second variation couldn't be solved, and self-consistent runs alone aren't made for an order of so low a symmetry. The finest k-mesh has 240 points, with a smearing of 0.1 eV.", "The remaining notes are on the crystal's structure and ground state.", "The ground state's bands, in r²SCAN, touch or overlap only slightly, and that functional can close a real gap.", "The ground state leaves out spin–orbit coupling, which is strong on Ru, and can change or remove the moments, and with them the order and any gap."]}, "run_times": {"this_calculation": ["r²SCAN single point with force-theorem magnetic anisotropy, stopped by an error (12 atoms, 240 k-points, spin-polarised): 42 s on 16 vCPUs (AMD EPYC).", "r²SCAN single point (12 atoms, 240 k-points, spin-polarised): 25 s on 16 vCPUs (AMD EPYC).", "pymatgen, Ewald sums of magnetic dipoles: 1 s on 4 vCPUs (AMD EPYC).", "Together these used 18 vCPU-minutes."]}}